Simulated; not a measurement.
{"formula": "Pd3Au", "space_group": "Imm2", "property": "optical response and colour of a metal", "method": {"name": "r²SCAN", "program": "dft", "known_error": "In our tests on 21 metals, its reflectance near 633 nm missed the measured one by 4 percentage points in the median, but by 19 to 28 in copper, TiN and AuAl₂, and in an earlier test by 38 in VN."}, "notes": ["The spectrum is that of independent particles, without local fields or spin–orbit coupling. The free electrons' damping isn't calculated, but taken as 0.1 eV. The transitions between bands are smeared by 0.1 eV, and their lifetimes, which would smooth peaks and dips, are left out.", "A reflectance is a flat surface's at normal incidence, and the colour is that of its mirror reflection in daylight. They and ε are means over polarisations. The film is free-standing and has that mean ε, and the sunlight is AM1.5G. The sphere is far smaller than the wavelength, and a value for a range is a mean over photon energy.", "r²SCAN puts the filled d bands of Au too high, so any transitions from them begin too low, in a true metal by some tenths of an eV. These are the figures of the magnetic order that is given, and can change much with that order. The plasma energy and colour can be far off if the moments are false.", "The lowest plasmon is taken as the first energy at which ε₁ rises through zero with an ε₂ under 2, or under 5 if that zero is sharp. The strongest peak of energy loss can lie far higher. Over 8 eV ε₁ often grazes zero, so the plasmon can be many eV wide, and another zero could have counted. Its energy hasn't been tested against measurement."], "caution": "The crystal's structure or ground state is in some doubt; see the notes after the results.", "structure": {"cell": {"a": 2.788, "b": 9.291, "c": 4.831}, "sites": [["Pd", "2a", 0, 0, 0], ["Pd", "4d", 0, 0.2515, 0.3297], ["Au", "2b", 0, 0.5, 0.9988]], "relaxed_in": "r²SCAN", "starting_structure": "a calculated one from the Alexandria database"}, "values": {"unscreened_plasma_energy_of_free_electrons_eV": 5.21, "least_unscreened_plasma_energy_over_polarisations_eV": 4.69, "polarisation_of_plasmon_and_onset": "along a", "lowest_plasmon_eV": 23.22, "interband_onset_eV": null, "reflectance_percent": {"450 nm": 59, "550 nm": 62, "633 nm": 64, "650 nm": 64}, "permittivity_at_633_nm": {"ε1": -9.2, "ε2": 19}, "interband_ε2": {"0.5 eV": 84, "0.75 eV": 50, "1 eV": 36, "1.25 eV": 28, "1.5 eV": 24, "2 eV": 18, "3 eV": 10, "5 eV": 5.2}, "plasmonic_quality_−ε1/ε2_at_633_nm": 0.5, "colour_CIELAB": {"L*": 83, "a*": 0, "b*": 3, "C*": 3}, "sunlight_absorbed_by_an_opaque_piece_percent": 31, "daylight_through_a_10_nm_film_percent": 25, "width_of_hyperbolic_range_eV": 0.0, "absorption_of_a_small_sphere_in_water_um2_per_um3": {"400 to 700 nm": 18, "700 to 1350 nm": 4.3}, "mean_interband_ε2_from_800_to_2500_nm": 40}, "ground_state": {"method": "r²SCAN", "program": "dft", "energy_above_hull_meV_per_atom": 42, "magnetic_order": "ferromagnetic"}, "notes_on_the_results": {"notes": ["The free electrons' plasma energy is 5.21 eV (5.7 along a, 4.7 along b and 5.2 along c). The plasmon is given for light polarised along a, where the crystal conducts best. That polarisation's ε₁ first rises through zero at 7.31 eV, but with an ε₂ of 2.4 that is too damped to count as a plasmon. With such a loss a zero counts only if its width is under a fifth of its energy, and this one's width is 4.57 eV. The lowest zero that is sharp, or has little loss, is the plasmon at 23.22 eV.", "For light polarised along a, the ε₂ of the transitions between bands is already over 1 at 0.3 eV, the lowest energy that is looked at, so no onset is given. A clear window, in which it stays under 1 just above the plasmon, is looked for only where the plasmon lies under 5 eV.", "At 633 nm, depending on the polarisation, it reflects 63% along a, 62% along b and 67% along c, a contrast of 5 points.", "The absorption of a small sphere of it in water has no strong, clear peak between 0.5 and 5 eV, but rises to 94 μm² per μm³ by 5 eV. The sphere's plasmon needs ε₁ near −3.5 and a small ε₂.", "From 7.12 eV to 7.34 eV, ε₁ is negative for one polarisation and positive for another. But to count as hyperbolic it has to be larger in size than ε₂ in both, and no such range is 0.05 eV wide. Within that stretch it comes nearest at 7.25 eV, where ε is −0.07 + 2.4i along a, −0.13 + 2.2i along b and 0.14 + 2.5i along c.", "The remaining notes are on the crystal's structure and ground state.", "Another structure of this formula, one built by analogy with a form of Pd₃Cu, in space group I4/mmm, lies 42 meV per atom below the crystal.", "DFT often gives a metal weak moments that the real one lacks, so this one's may not be real."]}, "run_times": {"this_property": ["r²SCAN single point with independent-particle optics (4 atoms, 3,456 k-points, 74 bands, k·p interpolation between the k-points, spin-polarised): 2.6 min on 16 vCPUs (Intel Xeon)."]}}